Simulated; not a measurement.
{"series": "A free film of antipolar orthorhombic (Pbca) HfO2 with (010) faces, at its crystal's own lattice, bare", "what_changes": "the thickness", "about": "These values are gathered from the members' own records, and the series may have further members that aren't given here. A pair of members is compared in the methods that have both. The methods disagree on it if two put it in opposite orders, each by more than any stated margin, and it's otherwise too close to tell if one is within that margin. Signs are counted likewise. A percentage is null where the mean size is within the margin. Agreement between methods doesn't show that they're right.", "quantities": [{"quantity": "the mean surface energy of its two faces, in J/m²", "methods_and_checks": ["Single points, in VASP unless another code is named, on r²SCAN+rVV10 structures that the learned potential PET-MAD searched, at 0 K with static nuclei. One-shot HSE06 is HSE06's energy and levels on r²SCAN+rVV10's orbitals, without self-consistency. r²SCAN+rVV10's bare surface energies, as means over Wulff shapes, against 17 measured on oxides, nearly all by calorimetry on powders: 28% off on average (our mark is 25%), and 7 are too large in size; the changes between them are 79% off (mark 50%), and 37 of 49 go the right way. This missed our marks. The measurements disagree too: monoclinic ZrO2 has 3.45 J/m² by its heat of solution (Radha et al., 2009), and 1.93 by that of adsorbing water (Drazin and Castro, 2015). r²SCAN+rVV10's shifts of the outer atoms, against 18 from diffraction on TiO2, Al2O3, MgO and ZnO: 64% off on average (our mark is 40%), and 12 are too large in size; 16 of 18 have the right sign. This missed our marks. A search with twice the effort, from another seed, found a lower form, by over 0.02 J/m², in 0 of 40 bare films that keep their phase. The largest gain was 0.00 J/m², or 0% of their mean surface energy. The records give the forms so found, but a film with no such start may have missed as much."], "members": [{"member": "2 layers", "note": "It has left its phase, as it was cut."}, {"member": "4 layers", "note": "A film that we count as having left this phase is 0.20 J/m² lower in r²SCAN+rVV10. Any faces with which it leaves its phase are passed over, so its faces needn't be those that it has at other thicknesses.", "r²SCAN+rVV10": 2.184, "r²SCAN": 1.912, "PBEsol": 1.775, "LDA": 1.995, "one-shot HSE06": 1.723, "HSE06": 1.717}, {"member": "5 layers", "note": "A film that we count as having left this phase is 0.19 J/m² lower in r²SCAN+rVV10. Any faces with which it leaves its phase are passed over, so its faces needn't be those that it has at other thicknesses.", "r²SCAN+rVV10": 2.232, "r²SCAN": 1.956, "PBEsol": 1.816, "LDA": 2.039, "one-shot HSE06": 1.766}, {"member": "6 layers", "note": "A film that we count as having left this phase is 0.07 J/m² lower in r²SCAN+rVV10.", "r²SCAN+rVV10": 2.228, "r²SCAN": 1.952, "PBEsol": 1.812, "LDA": 2.034, "one-shot HSE06": 1.76}, {"member": "8 layers", "r²SCAN+rVV10": 2.23, "r²SCAN": 1.952, "PBEsol": 1.813, "LDA": 2.037, "one-shot HSE06": 1.761}], "agreement": {"margin": 0.02, "all methods": {"on_each_member's_sign": {"agree": 4, "disagree": 0}, "on_each_pair's_order": {"agree": 3, "disagree": 0, "too_close_to_tell": 3}}, "r²SCAN against r²SCAN+rVV10": {"on_each_member's_sign": {"agree": 4, "disagree": 0}, "on_each_pair's_order": {"agree": 3, "disagree": 0, "too_close_to_tell": 3}, "mean_difference": -0.276, "mean_absolute_difference_as_percent_of_the_mean_size": 12.4, "mean_absolute_difference_in_changes_between_members_as_percent_of_their_mean_size": 12.3}, "PBEsol against r²SCAN+rVV10": {"on_each_member's_sign": {"agree": 4, "disagree": 0}, "on_each_pair's_order": {"agree": 3, "disagree": 0, "too_close_to_tell": 3}, "mean_difference": -0.415, "mean_absolute_difference_as_percent_of_the_mean_size": 18.7, "mean_absolute_difference_in_changes_between_members_as_percent_of_their_mean_size": 16.4}, "LDA against r²SCAN+rVV10": {"on_each_member's_sign": {"agree": 4, "disagree": 0}, "on_each_pair's_order": {"agree": 3, "disagree": 0, "too_close_to_tell": 3}, "mean_difference": -0.192, "mean_absolute_difference_as_percent_of_the_mean_size": 8.7, "mean_absolute_difference_in_changes_between_members_as_percent_of_their_mean_size": 10.3}, "one-shot HSE06 against r²SCAN+rVV10": {"on_each_member's_sign": {"agree": 4, "disagree": 0}, "on_each_pair's_order": {"agree": 3, "disagree": 0, "too_close_to_tell": 3}, "mean_difference": -0.466, "mean_absolute_difference_as_percent_of_the_mean_size": 21.0, "mean_absolute_difference_in_changes_between_members_as_percent_of_their_mean_size": 17.8}}}, {"quantity": "the film's energy over the compound's usual crystal, in meV per cation", "methods_and_checks": ["Single points, in VASP unless another code is named, on r²SCAN+rVV10 structures that the learned potential PET-MAD searched, at 0 K with static nuclei. One-shot HSE06 is HSE06's energy and levels on r²SCAN+rVV10's orbitals, without self-consistency. r²SCAN+rVV10's bare surface energies, as means over Wulff shapes, against 17 measured on oxides, nearly all by calorimetry on powders: 28% off on average (our mark is 25%), and 7 are too large in size; the changes between them are 79% off (mark 50%), and 37 of 49 go the right way. This missed our marks. The measurements disagree too: monoclinic ZrO2 has 3.45 J/m² by its heat of solution (Radha et al., 2009), and 1.93 by that of adsorbing water (Drazin and Castro, 2015). r²SCAN+rVV10's shifts of the outer atoms, against 18 from diffraction on TiO2, Al2O3, MgO and ZnO: 64% off on average (our mark is 40%), and 12 are too large in size; 16 of 18 have the right sign. This missed our marks. A search with twice the effort, from another seed, found a lower form, by over 0.02 J/m², in 0 of 40 bare films that keep their phase. The largest gain was 0.00 J/m², or 0% of their mean surface energy. The records give the forms so found, but a film with no such start may have missed as much."], "members": [{"member": "2 layers", "note": "It has left its phase, as it was cut.", "r²SCAN+rVV10": 1368.5, "r²SCAN": 1193.6, "PBEsol": 1099.4, "LDA": 1256.8, "one-shot HSE06": 1069.5, "HSE06": 1067.4}, {"member": "4 layers", "note": "A film that we count as having left this phase is 0.20 J/m² lower in r²SCAN+rVV10. Any faces with which it leaves its phase are passed over, so its faces needn't be those that it has at other thicknesses.", "r²SCAN+rVV10": 880.9, "r²SCAN": 794.5, "PBEsol": 738.8, "LDA": 811.9, "one-shot HSE06": 732.9, "HSE06": 731.7}, {"member": "5 layers", "note": "A film that we count as having left this phase is 0.19 J/m² lower in r²SCAN+rVV10. Any faces with which it leaves its phase are passed over, so its faces needn't be those that it has at other thicknesses.", "r²SCAN+rVV10": 724.6, "r²SCAN": 658.2, "PBEsol": 612.4, "LDA": 668.9, "one-shot HSE06": 611.2}, {"member": "6 layers", "note": "A film that we count as having left this phase is 0.07 J/m² lower in r²SCAN+rVV10.", "r²SCAN+rVV10": 606.9, "r²SCAN": 554.8, "PBEsol": 516.4, "LDA": 561.1, "one-shot HSE06": 517.4}, {"member": "8 layers", "r²SCAN+rVV10": 461.6, "r²SCAN": 427.2, "PBEsol": 398.0, "LDA": 428.6, "one-shot HSE06": 402.4}], "agreement": {"margin": 3.0, "all methods": {"on_each_member's_sign": {"agree": 5, "disagree": 0}, "on_each_pair's_order": {"agree": 10, "disagree": 0}}, "r²SCAN against r²SCAN+rVV10": {"on_each_member's_sign": {"agree": 5, "disagree": 0}, "on_each_pair's_order": {"agree": 10, "disagree": 0}, "mean_difference": -82.8, "mean_absolute_difference_as_percent_of_the_mean_size": 10.2, "mean_absolute_difference_in_changes_between_members_as_percent_of_their_mean_size": 15.1}, "PBEsol against r²SCAN+rVV10": {"on_each_member's_sign": {"agree": 5, "disagree": 0}, "on_each_pair's_order": {"agree": 10, "disagree": 0}, "mean_difference": -136.0, "mean_absolute_difference_as_percent_of_the_mean_size": 16.8, "mean_absolute_difference_in_changes_between_members_as_percent_of_their_mean_size": 22.2}, "LDA against r²SCAN+rVV10": {"on_each_member's_sign": {"agree": 5, "disagree": 0}, "on_each_pair's_order": {"agree": 10, "disagree": 0}, "mean_difference": -63.0, "mean_absolute_difference_as_percent_of_the_mean_size": 7.8, "mean_absolute_difference_in_changes_between_members_as_percent_of_their_mean_size": 8.7}, "one-shot HSE06 against r²SCAN+rVV10": {"on_each_member's_sign": {"agree": 5, "disagree": 0}, "on_each_pair's_order": {"agree": 10, "disagree": 0}, "mean_difference": -142.0, "mean_absolute_difference_as_percent_of_the_mean_size": 17.5, "mean_absolute_difference_in_changes_between_members_as_percent_of_their_mean_size": 25.8}, "HSE06 against r²SCAN+rVV10": {"on_each_member's_sign": {"agree": 2, "disagree": 0}, "on_each_pair's_order": {"agree": 1, "disagree": 0}, "mean_difference": -225.0, "mean_absolute_difference_as_percent_of_the_mean_size": 20.0, "mean_absolute_difference_in_changes_between_members_as_percent_of_their_mean_size": 31.2}}}, {"quantity": "the film's gap, in eV", "methods_and_checks": ["Single points, in VASP unless another code is named, on r²SCAN+rVV10 structures that the learned potential PET-MAD searched, at 0 K with static nuclei. One-shot HSE06 is HSE06's energy and levels on r²SCAN+rVV10's orbitals, without self-consistency. The crystals' ionisation energies in HSE06, one-shot or self-consistent, against 9 from photoemission on oxides and GaN: 7% off on average (our mark is 10%), and 3 are too large in size; the changes between them are 71% off (mark 50%), and 24 of 27 go the right way. This missed our marks. A search with twice the effort, from another seed, found a lower form, by over 0.02 J/m², in 0 of 40 bare films that keep their phase. The largest gain was 0.00 J/m², or 0% of their mean surface energy. The records give the forms so found, but a film with no such start may have missed as much. One-shot gaps are wider than self-consistent ones by 10% in TiO2, 32% in CeO2, and within 5% of them in our other compounds that had both."], "members": [{"member": "2 layers", "note": "It has left its phase, as it was cut.", "r²SCAN+rVV10": 4.51, "one-shot HSE06": 5.7, "HSE06": 5.59}, {"member": "4 layers", "note": "A film that we count as having left this phase is 0.20 J/m² lower in r²SCAN+rVV10. Any faces with which it leaves its phase are passed over, so its faces needn't be those that it has at other thicknesses.", "r²SCAN+rVV10": 4.06, "one-shot HSE06": 5.34, "HSE06": 5.19}, {"member": "5 layers", "note": "A film that we count as having left this phase is 0.19 J/m² lower in r²SCAN+rVV10. Any faces with which it leaves its phase are passed over, so its faces needn't be those that it has at other thicknesses.", "r²SCAN+rVV10": 4.02, "one-shot HSE06": 5.29}, {"member": "6 layers", "note": "A film that we count as having left this phase is 0.07 J/m² lower in r²SCAN+rVV10.", "r²SCAN+rVV10": 3.99, "one-shot HSE06": 5.26}, {"member": "8 layers", "r²SCAN+rVV10": 3.96, "one-shot HSE06": 5.23}], "agreement": {"margin": 0.05, "all methods": {"on_each_member's_sign": {"agree": 5, "disagree": 0}, "on_each_pair's_order": {"agree": 7, "disagree": 0, "too_close_to_tell": 3}}, "one-shot HSE06 against r²SCAN+rVV10": {"on_each_member's_sign": {"agree": 5, "disagree": 0}, "on_each_pair's_order": {"agree": 7, "disagree": 0, "too_close_to_tell": 3}, "mean_difference": 1.26, "mean_absolute_difference_as_percent_of_the_mean_size": 30.6, "mean_absolute_difference_in_changes_between_members_as_percent_of_their_mean_size": 15.4}, "HSE06 against r²SCAN+rVV10": {"on_each_member's_sign": {"agree": 2, "disagree": 0}, "on_each_pair's_order": {"agree": 1, "disagree": 0}, "mean_difference": 1.11, "mean_absolute_difference_as_percent_of_the_mean_size": 25.8, "mean_absolute_difference_in_changes_between_members_as_percent_of_their_mean_size": 11.1}}}, {"quantity": "the crystal's ionisation energy through the film's faces, as their mean, in eV", "methods_and_checks": ["Single points, in VASP unless another code is named, on r²SCAN+rVV10 structures that the learned potential PET-MAD searched, at 0 K with static nuclei. One-shot HSE06 is HSE06's energy and levels on r²SCAN+rVV10's orbitals, without self-consistency. The crystals' ionisation energies in HSE06, one-shot or self-consistent, against 9 from photoemission on oxides and GaN: 7% off on average (our mark is 10%), and 3 are too large in size; the changes between them are 71% off (mark 50%), and 24 of 27 go the right way. This missed our marks. A search with twice the effort, from another seed, found a lower form, by over 0.02 J/m², in 0 of 40 bare films that keep their phase. The largest gain was 0.00 J/m², or 0% of their mean surface energy. The records give the forms so found, but a film with no such start may have missed as much. One-shot gaps are wider than self-consistent ones by 10% in TiO2, 32% in CeO2, and within 5% of them in our other compounds that had both."], "members": [{"member": "2 layers", "note": "It has left its phase, as it was cut."}, {"member": "4 layers", "note": "A film that we count as having left this phase is 0.20 J/m² lower in r²SCAN+rVV10. Any faces with which it leaves its phase are passed over, so its faces needn't be those that it has at other thicknesses.", "r²SCAN+rVV10": 9.23, "one-shot HSE06": 9.98, "HSE06": 10.03}, {"member": "5 layers", "note": "A film that we count as having left this phase is 0.19 J/m² lower in r²SCAN+rVV10. Any faces with which it leaves its phase are passed over, so its faces needn't be those that it has at other thicknesses.", "r²SCAN+rVV10": 9.29, "one-shot HSE06": 10.05}, {"member": "6 layers", "note": "A film that we count as having left this phase is 0.07 J/m² lower in r²SCAN+rVV10.", "r²SCAN+rVV10": 9.29, "one-shot HSE06": 10.05}, {"member": "8 layers", "r²SCAN+rVV10": 9.3, "one-shot HSE06": 10.06}], "agreement": {"margin": 0.05, "all methods": {"on_each_member's_sign": {"agree": 4, "disagree": 0}, "on_each_pair's_order": {"agree": 3, "disagree": 0, "too_close_to_tell": 3}}, "one-shot HSE06 against r²SCAN+rVV10": {"on_each_member's_sign": {"agree": 4, "disagree": 0}, "on_each_pair's_order": {"agree": 3, "disagree": 0, "too_close_to_tell": 3}, "mean_difference": 0.758, "mean_absolute_difference_as_percent_of_the_mean_size": 8.2, "mean_absolute_difference_in_changes_between_members_as_percent_of_their_mean_size": null}}}, {"quantity": "the mean surface stress, in N/m", "methods_and_checks": ["Single points, in VASP unless another code is named, on r²SCAN+rVV10 structures that the learned potential PET-MAD searched, at 0 K with static nuclei. One-shot HSE06 is HSE06's energy and levels on r²SCAN+rVV10's orbitals, without self-consistency. It hasn't been checked against measurements. A search with twice the effort, from another seed, found a lower form, by over 0.02 J/m², in 0 of 40 bare films that keep their phase. The largest gain was 0.00 J/m², or 0% of their mean surface energy. The records give the forms so found, but a film with no such start may have missed as much."], "members": [{"member": "2 layers", "note": "It has left its phase, as it was cut."}, {"member": "4 layers", "note": "A film that we count as having left this phase is 0.20 J/m² lower in r²SCAN+rVV10. Any faces with which it leaves its phase are passed over, so its faces needn't be those that it has at other thicknesses.", "r²SCAN+rVV10": -3.48}, {"member": "5 layers", "note": "A film that we count as having left this phase is 0.19 J/m² lower in r²SCAN+rVV10. Any faces with which it leaves its phase are passed over, so its faces needn't be those that it has at other thicknesses.", "r²SCAN+rVV10": -3.37}, {"member": "6 layers", "note": "A film that we count as having left this phase is 0.07 J/m² lower in r²SCAN+rVV10.", "r²SCAN+rVV10": -3.43}, {"member": "8 layers", "r²SCAN+rVV10": -3.37}]}]}